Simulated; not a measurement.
{"formula": "Zn2(TeO3)F2", "space_group": "Pnma", "property": "electronic permittivity and Born charges", "method": {"name": "HSE06 perturbation theory, with the ions held, on the structure from r²SCAN", "program": "dft", "known_error": "In our tests of HSE06 on 19 crystals without moments, the electronic permittivity was typically 2% from the measured one, and at worst 35% too low."}, "notes": ["The indices and the reflectance, at normal incidence, hold well below the gap and above the vibrations, and the polarisability is by Clausius and Mossotti's relation. A single permittivity is a mean over directions, and the single index and the reflectance follow from the mean electronic permittivity. The principal indices are listed lowest first, and the birefringence is their spread.", "Tensors have x along a and y in the plane of a and b, and a Born tensor is that of the atom at its site's listed position, with a row for each direction of the field. An element's sites are numbered in the structure's order.", "The structure's stability wasn't tested in HSE06.", "The values leave out spin–orbit coupling.", "The remaining notes are on the crystal's structure and ground state.", "The gap in r²SCAN is typically 20 to 30% too narrow, by our tests."], "values": {"electronic_permittivity": 3.36, "refractive_index": 1.83, "principal_refractive_indices": [1.773, 1.86, 1.865], "birefringence": 0.093, "reflectance_below_the_gap": 0.086, "electronic_polarisability_Å3_per_formula_unit": 10.4, "electronic_permittivity_tensor": [[3.46, 0, 0], [0, 3.48, 0], [0, 0, 3.14]], "born_charges_e": [{"site": "Zn", "mean": 2.46, "tensor": [[2.32, 0.24, 0.18], [0, 2.64, -0.04], [-0.04, 0.24, 2.42]]}, {"site": "Te", "mean": 3.33, "tensor": [[3.91, 0, 0.2], [0, 3.41, 0], [0.2, 0, 2.69]]}, {"site": "O1", "mean": -1.76, "tensor": [[-1.81, 0, -1.13], [0, -1.5, 0], [-0.43, 0, -1.98]]}, {"site": "O2", "mean": -1.86, "tensor": [[-1.89, -0.51, -0.52], [-0.7, -2.33, -0.51], [-0.09, -0.03, -1.38]]}, {"site": "F", "mean": -1.38, "tensor": [[-1.48, 0.06, -0.05], [-0.03, -1.27, 0], [-0.04, -0.01, -1.39]]}]}, "structure": {"cell": {"a": 7.452, "b": 10.166, "c": 5.246}, "sites": [["Zn", "8d", 0.0835, 0.0694, 0.2415], ["Te", "4c", 0.3003, 0.25, 0.6851], ["O", "4c", 0.1489, 0.25, 0.3896], ["O", "8d", 0.0413, 0.6166, 0.086], ["F", "8d", 0.162, 0.5421, 0.5701]], "relaxed_in": "r²SCAN", "starting_structure": "a guess, made by putting other elements into another crystal's structure, and relaxing or resizing it with learned potentials"}, "ground_state": {"method": "r²SCAN", "program": "dft", "energy_above_hull_meV_per_atom": 0, "magnetic_order": "none"}, "run_times": {"this_property": ["HSE06 single point (32 atoms, 8 k-points): 52 s on 16 vCPUs (Intel Xeon).", "HSE06 DFPT permittivity and Born charges with their ground state (32 atoms, 8 k-points, further k-points of its own for the field's response): 64 s on 16 vCPUs (AMD EPYC).", "Together these used 31 vCPU-minutes."]}}